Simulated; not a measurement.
{"formula": "CH2HgN5", "space_group": "P2_1/c", "property": "band gap under pressure", "method": {"name": "r²SCAN+rVV10, from cells of slightly less and more volume with the shape and atoms relaxed, at 0 K", "program": "dft", "known_error": "In our tests of r²SCAN on nine mostly stiff crystals without moments, the gap's dE/d ln V was on average 1.0 eV from the measured one and its dE/dP 7 meV per GPa, though a soft crystal's error per GPa can be many times that."}, "notes": ["Its molecules, chains or layers are only weakly bound to one another, so the modulus, and any slope per GPa, is rough.", "The slopes leave out spin–orbit coupling, which can change them.", "The remaining notes are on the crystal's structure and ground state.", "The gap in r²SCAN+rVV10 is typically 20 to 30% too narrow, by our tests."], "caution": "Some of these results are doubtful; see the notes after them.", "structure": {"cell": {"a": 5.073, "b": 13.016, "c": 6.613, "beta": 104.12}, "sites": [["Hg", "4e", 0.0498, 0.0948, 0.031], ["C", "4e", 0.4349, 0.7218, 0.2381], ["N", "4e", 0.2422, 0.1726, 0.6271], ["N", "4e", 0.3063, 0.2265, 0.1504], ["N", "4e", 0.2864, 0.6347, 0.1874], ["N", "4e", 0.3406, 0.6828, 0.6942], ["N", "4e", 0.4519, 0.1193, 0.7199], ["H", "4e", 0.1215, 0.6406, 0.0631], ["H", "4e", 0.3904, 0.5675, 0.1956]], "relaxed_in": "r²SCAN+rVV10", "starting_structure": "a measured one from the Crystallography Open Database"}, "values": {"gap_slope_with_pressure_meV_per_GPa": 96.0, "gap_slope_with_log_volume_eV": -2.26, "least_direct_gap_slope_with_log_volume_eV": null, "hydrostatic_bulk_modulus_GPa": 23.5}, "ground_state": {"method": "r²SCAN+rVV10", "program": "dft", "energy_above_hull_meV_per_atom": 256, "band_gap_eV": 3.6, "band_gap_with_spin_orbit_eV": 3.6, "magnetic_order": "none"}, "notes_on_the_results": {"notes": ["With 2% less and more volume (steps of 0.02 in ln V), and the shape and atoms relaxed, the pressure changes by +0.51 and −0.44 GPa, which is a bulk modulus of 23.5 GPa. Each 1% of volume changes a by 0.09%, b by 0.32% and c by 0.67%, and the angles too.", "The r²SCAN+rVV10 gap changes by +44 meV when squeezed and by −46 meV when stretched, so dE/d ln V is −2.26 eV and dE/dP is 96.0 meV per GPa.", "The least direct gap changes by −21 meV when squeezed and by −58 meV when stretched. Those make no single slope. The squeezed side alone gives a dE/d ln V of 1.04 eV and the stretched side −2.90, and neither counts as a result."]}, "run_times": {"this_property": ["r²SCAN+rVV10 relaxation in a fixed cell, 9 runs (36 atoms, 100 k-points): from 17 s (1 step) to 63 s (10 steps) on 16 vCPUs (AMD EPYC), summing to 7.4 min.", "r²SCAN+rVV10 single point with band energies, 3 runs (36 atoms, 24 k-points): from 9 s to 12 s (both of those: bands at 32 k-points) on 16 vCPUs (AMD EPYC), summing to 32 s.", "Together these used 2.1 vCPU-hours."]}}